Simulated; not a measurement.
{"formula": "KPuTeCl2", "space_group": "Cmcm", "property": "band gap", "method": {"name": "HSE06, without phonons or spin–orbit coupling", "program": "dft", "known_error": "We have no test on such magnets, and in our tests on four magnetic dioxides of actinides HSE06 missed the measured gap by 0.3 eV on average."}, "notes": ["HSE06 with spin–orbit coupling isn't set up here for magnets.", "Spin–orbit coupling, which is left out, splits a partly filled f shell, and may change this gap markedly.", "Coordinates of k are in the reciprocal axes of the conventional cell.", "The remaining notes are on the crystal's structure and ground state.", "A partly filled 5f shell has several states in r²SCAN, and a calculation can end in one that is up to 0.1 eV per atom above the lowest, with another gap and another ranking of the magnetic orders.", "DFT can miss strong correlation in the 5f bands of plutonium, so the real states at the Fermi level may be quite different.", "Without a U, r²SCAN+rVV10 can turn an insulating oxide or halide with moments into a metal.", "r²SCAN+rVV10 can give a metal moments that are too large, or that the real one lacks, and can choose the wrong order."], "caution": "Some of these results are doubtful; see the notes after them.", "structure": {"cell": {"a": 4.454, "b": 16.567, "c": 8.815}, "sites": [["K", "4c", 0, 0.279, 0.25], ["Pu", "4a", 0, 0, 0], ["Te", "4c", 0, 0.5118, 0.25], ["Cl", "8f", 0, 0.1609, 0.5281]], "relaxed_in": "r²SCAN+rVV10", "starting_structure": "a calculated one from the Alexandria database"}, "values": {"band_gap_eV": 1.11, "gap_type": "direct", "valence_top_at": "zone-boundary point k = (0, 1, 0)", "conduction_bottom_at": "zone-boundary point k = (0, 1, 0)", "least_direct_gap_eV": 1.11, "band_gap_with_spin_orbit_eV": null}, "ground_state": {"method": "r²SCAN+rVV10", "program": "dft", "energy_above_hull_meV_per_atom": 60, "band_gap_eV": 0.0, "band_gap_with_spin_orbit_eV": 0.0, "magnetic_order": "ferromagnetic", "kind_of_order_is_decided_in_this_method": false}, "notes_on_the_results": {"notes": ["Both edges belong to the majority spin.", "The valence bands are as high at Γ, to within 0.01 eV.", "HSE06's state is the lower of two that were found with the d or f orbitals filled differently, by 4 meV per atom.", "The structure was relaxed as a metal's, since r²SCAN+rVV10 leaves it no gap.", "The remaining notes are on the crystal's structure and ground state.", "The ground state's moments on plutonium are the spins alone, without the orbital moments that spin–orbit coupling brings. The real moments on plutonium, and their order, may be quite different, or they may vanish.", "The magnetic order is undecided, since the lowest states are too close to rank with confidence.", "The magnetic order is in doubt, since the runs that ranked the orders may have filled the orbitals differently.", "Spin–orbit coupling takes the ground state's density of states at the Fermi level from 0.07 to 0.27 per eV per atom."]}, "run_times": {"this_property": ["HSE06 single point with band energies (10 atoms, 48 k-points, bands at 3 k-points, spin-polarised): 8.7 min on 16 vCPUs (AMD EPYC).", "HSE06 single point with band energies (10 atoms, 48 k-points, bands at 3 k-points, spin-polarised): 6.5 min on 32 vCPUs (Intel Xeon).", "PBEsol+U single point, 2 runs (10 atoms, 12 k-points, spin-polarised): 22 s to 2.0 min each on 4 vCPUs (Intel Xeon).", "PBEsol+U search for the lowest filling of the orbitals (10 atoms, 12 k-points, spin-polarised, light settings): 6.5 min on 4 vCPUs (Intel Xeon).", "Together these used 6.4 vCPU-hours."]}}